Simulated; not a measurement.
{"formula": "Gd4Si2O7Se3", "space_group": "I4_1/amd", "property": "electric field gradients and quadrupole couplings", "method": {"name": "r²SCAN", "program": "dft", "known_error": "In our tests on 74 crystals, none a known magnet or with a U, 83 quadrupole couplings lay typically 10% from the measured ones, but small ones can be far off, and in four salts with nearly degenerate d orbitals Fe's Mössbauer splittings were mostly 1.6 to 3 times too large."}, "notes": ["The gradients are for atoms at rest. Vzz is the tensor's principal value of largest size. A coupling is the size of eQVzz/h, for the isotope's tabulated quadrupole moment Q (Stone, IAEA, INDC(NDS)-0833, 2021). A site's number counts its element's sites in the structure's order.", "Spin–orbit coupling is left out, which can move the gradients at and beside Gd. In our tests it moved some heavy elements' by next to nothing, and Bi's in Bi₂Se₃ by over half.", "The gradient at Gd1 and Gd2 is less sure than the known error says: in our tests on three metals, Gd's was 0.4 to 1.6 times the measured one.", "The gradients are those of the magnetic state, whose order, uneven filling of the orbitals or slight distortion can give a site a gradient or an asymmetry that the structure's symmetry forbids. Where it makes a site's atoms differ, the largest is given. An NQR line leaves out the hyperfine field of that order, which would split it.", "The remaining notes are on the crystal's structure and ground state.", "The gap in r²SCAN is typically 20 to 30% too narrow, by our tests.", "r²SCAN can choose the wrong magnetic order, or give one to a crystal that really has none."], "caution": "Some of these results are doubtful; see the notes after them.", "structure": {"origin_choice": 2, "cell": {"a": 11.934, "c": 14.125}, "sites": [["Gd", "16g", 0.1723, 0.4223, 0.875], ["Gd", "16h", 0, 0.0105, 0.3333], ["Si", "16h", 0, 0.1255, 0.0934], ["O", "8e", 0, 0.25, 0.1418], ["O", "16h", 0, 0.0209, 0.1695], ["O", "32i", 0.1199, 0.1094, 0.0402], ["Se", "4a", 0, 0.75, 0.125], ["Se", "4b", 0, 0.25, 0.375], ["Se", "16f", 0.3545, 0, 0]], "relaxed_in": "r²SCAN", "starting_structure": "a calculated one from the Materials Project"}, "values": {"sites": {"Gd1": {"Vzz_1e21_V_per_m2": -7.81, "asymmetry": 0.63, "isotope": "155Gd", "quadrupole_coupling_size_MHz": 240, "highest_NQR_line_MHz": 128}, "Gd2": {"Vzz_1e21_V_per_m2": -15.3, "asymmetry": 0.05, "isotope": "155Gd", "quadrupole_coupling_size_MHz": 471, "highest_NQR_line_MHz": 235}, "Si": {"Vzz_1e21_V_per_m2": -2.77, "asymmetry": 0.95}, "O1": {"Vzz_1e21_V_per_m2": 7.83, "asymmetry": 0.2, "Vzz_axis": "at right angles to c", "isotope": "17O", "quadrupole_coupling_size_MHz": 4.85, "highest_NQR_line_MHz": 1.44}, "O2": {"Vzz_1e21_V_per_m2": 3.84, "asymmetry": 0.42, "Vzz_axis": "towards a neighbouring Si", "isotope": "17O", "quadrupole_coupling_size_MHz": 2.38, "highest_NQR_line_MHz": 0.691}, "O3": {"Vzz_1e21_V_per_m2": 4.3, "asymmetry": 0.38, "Vzz_axis": "towards a neighbouring Si", "isotope": "17O", "quadrupole_coupling_size_MHz": 2.66, "highest_NQR_line_MHz": 0.778}, "Se1": {"Vzz_1e21_V_per_m2": -10.6, "asymmetry": 0.0}, "Se2": {"Vzz_1e21_V_per_m2": -9.53, "asymmetry": 0.0}, "Se3": {"Vzz_1e21_V_per_m2": 7.94, "asymmetry": 0.37}}}, "ground_state": {"method": "r²SCAN", "program": "dft", "energy_above_hull_meV_per_atom": 0, "magnetic_order": "ferrimagnetic", "kind_of_order_is_decided_in_this_method": false}, "notes_on_the_results": {"notes": ["By Löwdin's projections, O1's p orbital along the axis of Vzz holds 1.59 electrons, and the two across it 1.79 each on average; O2's p orbital along the axis of Vzz holds 1.63 electrons, and the two across it 1.72 each on average; O3's p orbital along the axis of Vzz holds 1.63 electrons, and the two across it 1.73 each on average. These counts move charge from anions to cations, so they compare only between sites with like neighbours, and to about 0.03 electron. In our tests an imbalance of under 0.2 electron followed the gradient poorly.", "Where the asymmetry is near 1, Vzz's sign and axis say little.", "The remaining notes are on the crystal's structure and ground state.", "The magnetic order is undecided, since the lowest states are too close to rank with confidence. Its opposed Gd moments are equal, as in an antiferromagnet, and it counts as ferrimagnetic only because no symmetry relates their sites."]}, "run_times": {"this_property": ["r²SCAN single point with electric field gradients (64 atoms, 4×4×4 k-mesh, spin-polarised): 4.6 min on 16 vCPUs (Intel Xeon).", "r²SCAN single point (64 atoms, 4×4×4 k-mesh, spin-polarised): 4.1 min on 16 vCPUs (AMD EPYC).", "Together these used 2.3 vCPU-hours."]}}